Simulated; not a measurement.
{"formula": "Fe2Cr(PO4)3", "space_group": "R-3c", "property": "electronic permittivity and Born charges", "method": {"name": "HSE06 perturbation theory, with the ions held, on the structure from r²SCAN+U (U = 2.5 eV on Fe and 1 eV on Cr), in its magnetic order", "program": "dft", "known_error": "In our tests of HSE06 on 15 magnetic insulators, beside four in which it gave no value or didn't finish, the electronic permittivity was typically 6% from the measured one, and no crystal's mean error was much over 10%, except in two compounds of Eu, whose values were 20 and 51% too high."}, "notes": ["The indices and the reflectance, at normal incidence, hold well below the gap and above the vibrations, and the polarisability is by Clausius and Mossotti's relation. A single permittivity is a mean over directions, and the single index and the reflectance follow from the mean electronic permittivity. The principal indices are listed lowest first, and the birefringence is their spread.", "Tensors have x along a and y in the plane of a and b, and a Born tensor is that of the atom at its site's listed position, with a row for each direction of the field. An element's sites are numbered in the structure's order.", "The structure's stability wasn't tested in HSE06.", "The remaining notes are on the crystal's structure and ground state.", "In our tests on oxides, the gap in r²SCAN with a U missed measured ones by 0.5 eV on average, and was about as often too wide as too narrow.", "r²SCAN+U can choose the wrong magnetic order, or give one to a crystal that really has none."], "structure": {"cell": {"a": 8.548, "c": 20.001}, "sites": [["Fe", "12c", 0, 0, 0.1464], ["Cr", "6b", 0, 0, 0], ["P", "18e", 0.2999, 0, 0.25], ["O", "36f", 0.0076, 0.1748, 0.9289], ["O", "36f", 0.0128, 0.2067, 0.3122]], "relaxed_in": "r²SCAN+U (U = 2.5 eV on Fe and 1 eV on Cr)", "starting_structure": "a calculated one from the Materials Project"}, "values": {"electronic_permittivity": 3.45, "refractive_index": 1.86, "principal_refractive_indices": [1.852, 1.852, 1.866], "birefringence": 0.013, "reflectance_below_the_gap": 0.09, "electronic_polarisability_Å3_per_formula_unit": 22.6, "electronic_permittivity_tensor": [[3.43, 0, 0], [0, 3.43, 0], [0, 0, 3.48]], "born_charges_e": [{"site": "Fe", "mean": 3.85, "tensor": [[3.85, 0.13, 0], [-0.13, 3.85, 0], [0, 0, 3.84]]}, {"site": "Cr", "mean": 3.65, "tensor": [[3.25, 0.19, 0], [-0.19, 3.25, 0], [0, 0, 4.43]]}, {"site": "P", "mean": 4.42, "tensor": [[5.0, 0, 0], [0, 4.54, 0.34], [0, 0.1, 3.72]]}, {"site": "O1", "mean": -2.14, "tensor": [[-1.42, 0.88, -0.2], [1.0, -3.19, 0.33], [-0.12, 0.27, -1.79]]}, {"site": "O2", "mean": -1.96, "tensor": [[-1.52, 0.73, -0.63], [0.65, -2.29, 1.04], [-0.59, 0.96, -2.09]]}]}, "ground_state": {"method": "r²SCAN+U", "program": "dft", "energy_above_hull_meV_per_atom": 42, "magnetic_order": "antiferromagnetic"}, "run_times": {"this_property": ["HSE06 single point (36 atoms, 16 k-points, spin-polarised): 70 s on 16 vCPUs (Intel Xeon).", "HSE06 DFPT permittivity and Born charges with their ground state (36 atoms, 16 k-points, further k-points of its own for the field's response, spin-polarised): 9.8 min on 32 vCPUs (Intel Xeon).", "Together these used 5.5 vCPU-hours."]}}